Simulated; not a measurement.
{"formula": "Ti3Ru2Au", "space_group": "P4/mmm", "property": "electric field gradients and quadrupole couplings", "method": {"name": "r²SCAN", "program": "dft", "known_error": "These runs use's own PAW data, which differ from the ground state's."}, "notes": ["The gradients are for atoms at rest. Vzz is the tensor's principal value of largest size. A coupling is the size of eQVzz/h, for the isotope's tabulated quadrupole moment Q (Stone, IAEA, INDC(NDS)-0833, 2021). A site's number counts its element's sites in the structure's order.", "Spin–orbit coupling is left out, which can move the gradients at and beside Au. In our tests it moved some heavy elements' by next to nothing, and Bi's in Bi₂Se₃ by over half."], "caution": "Some of these results are doubtful; see the notes after them.", "values": {"sites": {"Ti1": {"Vzz_1e21_V_per_m2": -0.58, "asymmetry": 0.0, "isotope": "49Ti", "quadrupole_coupling_size_MHz": 3.46, "highest_NQR_line_MHz": 0.742}, "Ti2": {"Vzz_1e21_V_per_m2": 0.58, "asymmetry": 0.0, "isotope": "49Ti", "quadrupole_coupling_size_MHz": 3.47, "highest_NQR_line_MHz": 0.744}, "Ru": {"Vzz_1e21_V_per_m2": 2.06, "asymmetry": 0.0, "isotope": "101Ru", "quadrupole_coupling_size_MHz": 22.9, "highest_NQR_line_MHz": 6.87}, "Au": {"Vzz_1e21_V_per_m2": -2.56, "asymmetry": 0.0, "Vzz_axis": "along c", "isotope": "197Au", "quadrupole_coupling_size_MHz": 33.9, "highest_NQR_line_MHz": 16.9}}}, "structure": {"cell": {"a": 3.054, "c": 9.851}, "sites": [["Ti", "1a", 0, 0, 0], ["Ti", "2g", 0, 0, 0.3114], ["Ru", "2h", 0.5, 0.5, 0.1576], ["Au", "1d", 0.5, 0.5, 0.5]], "relaxed_in": "r²SCAN", "starting_structure": "a calculated one from the Alexandria database"}, "ground_state": {"method": "r²SCAN", "program": "dft", "energy_above_hull_meV_per_atom": 77, "magnetic_order": "none"}, "notes_on_the_results": {"notes": ["By Löwdin's projections in the DFT code, Au's d orbitals hold 9.59 electrons, and dxy + dx²−y² − (dxz + dyz)/2 − dz² is +0.01, with z along the axis of Vzz. These counts move charge from anions to cations, so they compare only between sites with like neighbours, and to about 0.03 electron. A positive imbalance makes Vzz more positive, but uneven p orbitals, which aren't counted, often outweigh it.", "The gradient at Au is less sure than the known error says. Those of linear gold(I) were 11 to 38% too small, and those of square-planar gold(III) up to 1.9 mm/s off, most of all where the measured one is near zero.", "At Ti1, Ti2 and Ru, a coarser mesh of k-points may change the gradient by up to a quarter, or by 0.04 × 10²¹ V/m² where it is small."]}, "run_times": {"this_property": ["r²SCAN single point with electric field gradients (6 atoms, 4,332 k-points): 85 s on 4 vCPUs (Intel Xeon).", "r²SCAN single point with electric field gradients on a coarser k-mesh as a check (6 atoms, 2,048 k-points): 12 s on 4 vCPUs (Intel Xeon).", "r²SCAN single point (6 atoms, 972 k-points): 16 s on 4 vCPUs (AMD EPYC).", "Together these used 7.5 vCPU-minutes."]}}